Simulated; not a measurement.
{"formula": "KSr2BiF8", "space_group": "I4/mmm", "property": "band gap", "method": {"name": "HSE06, without phonons or spin–orbit coupling, but for the values that name the coupling", "program": "dft", "known_error": "In our tests on 56 compounds of Tl, Pb or Bi, HSE06 without spin–orbit coupling missed the measured gap by 0.5 eV on average, and was usually too wide."}, "notes": ["The change that spin–orbit coupling makes to the gap is from HSE06 made self-consistent with it.", "In our tests on 16 gaps under 4 eV, HSE06 with the coupling was 0.2 eV narrower than measured on average, and it can be 1 eV narrower in an ionic crystal.", "Coordinates of k are in the reciprocal axes of the conventional cell."], "values": {"band_gap_eV": 7.06, "gap_type": "indirect", "valence_top_at": "zone-boundary point k = (0.5, 0.5, 0.5)", "conduction_bottom_at": "zone-boundary point k = (0.5, 0, 0.5)", "least_direct_gap_eV": 7.14, "least_direct_gap_at": "zone-boundary point k = (0.5, 0.5, 0)", "band_gap_with_spin_orbit_eV": 5.85, "least_direct_gap_with_spin_orbit_eV": 5.98}, "structure": {"cell": {"a": 5.855, "c": 11.368}, "sites": [["K", "2a", 0, 0, 0], ["Sr", "4d", 0, 0.5, 0.25], ["Bi", "2b", 0, 0, 0.5], ["F", "16m", 0.2312, 0.2312, 0.3746]], "relaxed_in": "r²SCAN", "starting_structure": "a calculated one, made by putting other elements into a structure from the Materials Project or the Crystallography Open Database and relaxing it with the learned potential PET-OMat"}, "ground_state": {"method": "r²SCAN", "program": "dft", "energy_above_hull_meV_per_atom": 9, "band_gap_eV": 6.07, "band_gap_with_spin_orbit_eV": 4.9, "magnetic_order": "none"}, "run_times": {"this_property": ["HSE06 single point with band energies, 2 runs (12 atoms): 7 s (16 k-points, bands at 2 k-points) and 13 s (32 k-points, bands at 3 k-points) on 16 vCPUs.", "HSE06+SOC single point with band energies (12 atoms, 16 k-points, bands at 2 k-points): 30 s on 16 vCPUs (AMD EPYC).", "Together these used 13 vCPU-minutes."]}}